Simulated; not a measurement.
{"material": "amorphous Si₈₂La₁₂Al₆ oxynitride with 48% N", "family": "silicate glasses and oxynitrides", "design": {"base": "Si", "second": "Al", "second_percent": 6, "third": "La", "third_percent": 12, "fourth": null, "fourth_percent": 0, "nitrogen": 48}, "nominal_atomic_percent": {"Al": 2.36, "La": 4.72, "N": 29.1, "O": 31.53, "Si": 32.28}, "method": "One cell of this glass, which learned potentials quenched from the melt and DFT then relaxed. One cell's values scatter about the glass's. Springs kept the hot anions from pairing. So fast a quench leaves more disorder than a real glass has, and the composition may really crystallise or unmix. VASP then calculated the cells in r²SCAN+rVV10 at one k-point, without spin. A cell counts as relaxed if no force is over 0.15 eV/Å. A learned potential proposes how the ions follow a strain or a field, and directions in which it slides are pinned. That can leave one cell's modulus a fifth too high. The moduli are Voigt's averages, an upper bound. Neighbours are counted within 1.32 times the cation's usual distance to its three nearest anions, and their means are over the cations. The mean bond length averages each kind of bond's median. The formation energy is from the elements' crystals and molecules, whose runs had their own cutoff and k-meshes, with no correction. The electrons' responses are plain r²SCAN's. The spectrum is of independent electrons on a finer mesh, with the empty bands raised by HSE06's shift. Tauc's line is fitted where α is 30,000 to 200,000 per cm, and no gap is given where it ends well below the cells' lowest transitions. The index is at 633 nm, from ε∞ in a finite field, with that spectrum's dispersion.", "check_against_measurements": {"summary": "Against measurements on dense films and bulk glasses of oxides and oxynitrides, this method's mean error, and its root-mean-square error in a change, were: density 1% low and 5% (45 cases); Young's modulus 18% low and 21% (29 cases); index 1% high and 3% (34 cases); dielectric constant κ 3% low and 37% (76 cases); Tauc gap 13% low and 23% (31 cases, and 1 with no value). Over amorphous materials of all sorts, they were 1% high and 2% for 50 bond lengths, and 1% high and 13% for 53 coordination numbers. No formation energy or thermal conductivity was compared.", "properties": {"density": {"bar": "met", "least_change_taken_as_resolved": "12%"}, "Young's modulus": {"bar": "missed, with an error in a change of 21% (23% among films), against a bar of 11% and 64% for predicting no change", "least_change_taken_as_resolved": "26%"}, "refractive index": {"bar": "missed, with an error in a change of 4.1% among films, against a bar of 3.5% and 19% for predicting no change", "least_change_taken_as_resolved": "7%"}, "dielectric constant κ": {"bar": "missed, with an error in a change of 37% (45% among films), against a bar of 15% and 90% for predicting no change", "least_change_taken_as_resolved": "45%"}, "Tauc gap": {"bar": "missed, with an error in a change of 23%, against a bar of 9% and 39% for predicting no change", "least_change_taken_as_resolved": "26%"}, "mean bond length": {"bar": "missed, with an error in a change of 2.7% among films, against a bar of 2% and 22% for predicting no change", "least_change_taken_as_resolved": "4%"}, "mean coordination number": {"bar": "missed, with an error in a change of 13% (15% among films), against a bar of 10% and 69% for predicting no change", "least_change_taken_as_resolved": "17%"}}}, "atoms_in_the_cell": {"Al": 3, "La": 4, "N": 29, "O": 31, "Si": 32}, "density_g_per_cm3": 3.365, "youngs_modulus_gpa": 146.763, "mean_coordination": 4.231, "mean_bond_length_angstrom": 1.828, "formation_energy_ev_per_atom": -2.09, "bulk_modulus_gpa": 99.834, "shear_modulus_gpa": 58.472, "failures": [], "structure_from_the_learned_potential": {"cubic_cell_side_angstrom": 10.629, "positions_angstrom": {"Al": [[3.671, 9.936, 3.37], [8.018, 9.818, 6.847], [0.257, 0.224, 6.973]], "La": [[3.578, 0.327, 7.442], [9.563, 1.976, 2.806], [1.954, 3.486, 9.162], [9.253, 5.992, 10.564]], "N": [[4.219, 2.405, 6.367], [6.797, 3.715, 6.842], [1.64, 4.415, 6.939], [7.352, 8.593, 8.204], [10.298, 8.48, 1.873], [6.52, 10.38, 5.833], [4.262, 5.263, 6.12], [1.156, 9.749, 5.764], [2.139, 8.602, 3.377], [0.679, 0.325, 3.253], [3.003, 6.651, 8.231], [0.827, 1.755, 5.904], [6.3, 7.463, 5.671], [7.746, 8.551, 0.511], [6.39, 10.538, 10.52], [4.99, 8.329, 9.827], [3.128, 0.618, 4.564], [10.251, 5.71, 2.172], [8.811, 0.16, 1.456], [8.224, 6.147, 6.473], [5.797, 6.403, 8.184], [7.074, 4.21, 9.565], [8.217, 6.855, 3.532], [3.892, 9.804, 1.505], [3.811, 1.094, 9.932], [7.408, 4.75, 1.705], [0.361, 1.76, 9.989], [3.819, 7.056, 1.59], [4.461, 8.789, 7.079]], "O": [[6.083, 1.775, 8.643], [2.36, 5.548, 10.517], [5.05, 5.55, 10.55], [4.587, 4.026, 8.452], [8.15, 1.267, 4.281], [9.288, 0.122, 7.431], [10.13, 9.592, 10.011], [3.357, 3.214, 3.894], [8.663, 2.357, 8.584], [1.362, 10.574, 8.421], [5.994, 2.428, 0.621], [8.67, 8.7, 5.638], [3.761, 4.146, 1.523], [8.667, 2.818, 0.518], [5.53, 1.685, 4.062], [3.043, 1.646, 1.821], [1.989, 7.016, 5.814], [6.001, 5.328, 3.99], [2.464, 8.222, 10.321], [6.547, 10.359, 2.824], [0.355, 6.85, 9.397], [4.861, 9.191, 4.279], [2.093, 5.773, 3.175], [9.61, 3.745, 6.493], [1.546, 10.431, 0.662], [1.302, 3.533, 2.13], [8.219, 4.286, 4.397], [4.038, 6.969, 4.226], [10.62, 7.491, 4.359], [10.331, 4.181, 9.623], [0.432, 4.104, 4.407]], "Si": [[5.154, 6.201, 5.024], [0.924, 9.557, 2.398], [2.991, 7.094, 3.057], [4.485, 7.606, 8.289], [8.04, 7.337, 5.15], [4.09, 2.009, 4.747], [3.737, 5.567, 0.805], [4.965, 3.816, 6.809], [7.227, 10.227, 1.374], [7.169, 3.578, 0.59], [1.275, 8.244, 5.035], [7.472, 5.259, 3.264], [7.199, 2.943, 8.335], [3.139, 0.474, 0.727], [9.84, 7.148, 2.967], [5.47, 9.038, 5.732], [8.216, 4.449, 6.041], [0.777, 4.85, 2.999], [3.893, 8.418, 0.516], [0.539, 3.505, 5.957], [6.716, 0.568, 4.293], [2.638, 5.79, 6.712], [9.282, 9.343, 0.745], [2.87, 3.122, 2.379], [9.653, 2.71, 9.819], [1.917, 6.902, 9.544], [7.05, 7.118, 7.353], [6.657, 8.953, 9.793], [5.519, 1.312, 10.122], [5.653, 5.065, 9.17], [1.433, 0.555, 4.778], [0.612, 0.126, 9.866]]}}, "structure_relaxed_by_dft": {"cubic_cell_side_angstrom": 10.635, "positions_angstrom": {"Al": [[3.673, 9.94, 3.368], [8.026, 9.83, 6.853], [0.271, 0.221, 6.986]], "La": [[3.625, 0.33, 7.448], [9.57, 1.981, 2.819], [1.962, 3.492, 9.157], [9.27, 6.0, 10.575]], "N": [[4.223, 2.403, 6.362], [6.809, 3.709, 6.841], [1.647, 4.409, 6.947], [7.352, 8.599, 8.204], [10.32, 8.484, 1.875], [6.521, 10.385, 5.837], [4.268, 5.265, 6.126], [1.157, 9.755, 5.772], [2.136, 8.608, 3.386], [0.688, 0.334, 3.252], [3.004, 6.651, 8.233], [0.831, 1.752, 5.915], [6.301, 7.466, 5.67], [7.757, 8.561, 0.509], [6.39, 10.543, 10.525], [4.996, 8.339, 9.831], [3.131, 0.617, 4.561], [10.253, 5.711, 2.188], [8.831, 0.16, 1.452], [8.221, 6.144, 6.455], [5.802, 6.404, 8.183], [7.071, 4.214, 9.571], [8.22, 6.866, 3.528], [3.885, 9.807, 1.507], [3.809, 1.1, 9.94], [7.39, 4.775, 1.7], [0.358, 1.756, 10.013], [3.815, 7.059, 1.594], [4.467, 8.791, 7.078]], "O": [[6.079, 1.775, 8.649], [2.333, 5.562, 10.531], [5.017, 5.558, 10.536], [4.585, 4.021, 8.45], [8.154, 1.278, 4.29], [9.302, 0.121, 7.44], [10.146, 9.586, 10.011], [3.355, 3.219, 3.898], [8.659, 2.347, 8.61], [1.386, 10.596, 8.438], [5.995, 2.431, 0.628], [8.671, 8.711, 5.64], [3.746, 4.14, 1.506], [8.661, 2.827, 0.535], [5.533, 1.686, 4.057], [3.04, 1.645, 1.827], [1.99, 7.013, 5.816], [6.017, 5.323, 4.011], [2.463, 8.226, 10.32], [6.564, 10.371, 2.822], [0.35, 6.855, 9.375], [4.868, 9.206, 4.275], [2.099, 5.771, 3.173], [9.62, 3.735, 6.494], [1.538, 10.434, 0.677], [1.291, 3.529, 2.14], [8.241, 4.286, 4.384], [4.045, 6.976, 4.228], [10.623, 7.493, 4.37], [10.325, 4.179, 9.643], [0.444, 4.1, 4.416]], "Si": [[5.157, 6.203, 5.03], [0.932, 9.572, 2.391], [2.992, 7.102, 3.064], [4.487, 7.609, 8.292], [8.05, 7.346, 5.146], [4.091, 2.007, 4.74], [3.719, 5.572, 0.808], [4.974, 3.814, 6.802], [7.245, 10.233, 1.368], [7.161, 3.593, 0.593], [1.277, 8.248, 5.043], [7.479, 5.268, 3.264], [7.202, 2.941, 8.335], [3.142, 0.475, 0.732], [9.847, 7.158, 2.973], [5.476, 9.039, 5.729], [8.227, 4.445, 6.036], [0.776, 4.854, 3.01], [3.897, 8.419, 0.516], [0.544, 3.5, 5.965], [6.721, 0.568, 4.299], [2.646, 5.787, 6.716], [9.297, 9.344, 0.745], [2.865, 3.123, 2.382], [9.652, 2.702, 9.844], [1.914, 6.908, 9.535], [7.054, 7.12, 7.351], [6.665, 8.957, 9.795], [5.518, 1.311, 10.136], [5.648, 5.07, 9.169], [1.436, 0.553, 4.781], [0.613, 0.122, 9.875]]}}, "run_times": ["melt and quench on the learned potential PET-MAD-S 1.6 (with VASP's single points, to correct its pressure), 6 runs (99 to 102 atoms): 7,651 to 8,456 s each on 4 vCPUs (AMD EPYC).", "r²SCAN+rVV10 relaxation in VASP, 6 runs (99 to 102 atoms): 342 to 590 s each on 16 vCPUs (AMD EPYC, Intel Xeon).", "r²SCAN response to a field in VASP, 4 runs (99 to 102 atoms): 857 to 1,439 s each on 16 vCPUs (AMD EPYC, Intel Xeon).", "r²SCAN+rVV10 force constants in VASP, 4 runs (99 to 102 atoms): 414 to 796 s each on 16 vCPUs (AMD EPYC, Intel Xeon).", "r²SCAN+rVV10 elastic constants in VASP, 5 runs (99 atoms): 676 to 860 s each on 16 vCPUs (AMD EPYC, Intel Xeon).", "HSE06 levels in VASP, 4 runs (99 to 102 atoms): 95 to 200 s each on 16 vCPUs (AMD EPYC, Intel Xeon).", "r²SCAN optical spectrum in VASP, 4 runs (99 to 102 atoms): 467 to 1,081 s each on 16 vCPUs (AMD EPYC, Intel Xeon).", "r²SCAN+rVV10 elastic constants in VASP, with no result: 805 s on 16 vCPUs (Intel Xeon)."]}